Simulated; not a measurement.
{"formula": "BaSr2CaSe4", "space_group": "P2/m", "property": "dielectric response", "method": {"name": "r²SCAN perturbation theory for the field, and r²SCAN+rVV10 finite displacements for the vibrations, at 0 K", "program": "dft", "known_error": "In our tests against measurements, in r²SCAN, electronic permittivities of main-group and closed-shell compounds were typically 4% too high (65 crystals), and static ones under 20 were 4% off (85, mostly measured at room temperature)."}, "notes": ["The indices and the reflectance, at normal incidence, hold well below the gap and above the vibrations, and the polarisability is by Clausius and Mossotti's relation. A single permittivity is a mean over directions, and the single index and the reflectance follow from the mean electronic permittivity. The principal indices are listed lowest first, and the birefringence is their spread.", "Tensors have x along a and y in the plane of a and b, and a Born tensor is that of the atom at its site's listed position, with a row for each direction of the field. An element's sites are numbered in the structure's order.", "The listed frequencies are harmonic, at Γ and transverse, with each degenerate set given once. Stability away from Γ wasn't calculated.", "The remaining notes are on the crystal's structure and ground state.", "The gap in r²SCAN+rVV10 is typically 20 to 30% too narrow, by our tests."], "structure": {"cell": {"a": 7.671, "b": 4.43, "c": 7.68, "beta": 109.43}, "sites": [["Ba", "1a", 0, 0, 0], ["Sr", "1e", 0.5, 0.5, 0], ["Sr", "1g", 0.5, 0, 0.5], ["Ca", "1f", 0, 0.5, 0.5], ["Se", "2m", 0.2462, 0, 0.737], ["Se", "2n", 0.2553, 0.5, 0.2639]], "relaxed_in": "r²SCAN+rVV10", "starting_structure": "a calculated one from the Alexandria database"}, "values": {"static_permittivity": 11.8, "electronic_permittivity": 4.86, "ionic_permittivity": 6.94, "refractive_index": 2.21, "principal_refractive_indices": [2.203, 2.205, 2.209], "birefringence": 0.006, "reflectance_below_the_gap": 0.141, "electronic_polarisability_Å3_per_formula_unit": 33.1, "static_permittivity_tensor": [[11.8, 0, -0.1], [0, 11.8, 0], [-0.1, 0, 11.8]], "electronic_permittivity_tensor": [[4.85, 0, 0], [0, 4.86, 0], [0, 0, 4.88]], "born_charges_e": [{"site": "Ba", "mean": 2.53, "tensor": [[2.44, 0, 0], [0, 2.51, 0], [0, 0, 2.63]]}, {"site": "Sr1", "mean": 2.4, "tensor": [[2.4, 0, 0.01], [0, 2.34, 0], [0, 0, 2.46]]}, {"site": "Sr2", "mean": 2.33, "tensor": [[2.38, 0, 0.03], [0, 2.35, 0], [0.03, 0, 2.24]]}, {"site": "Ca", "mean": 2.38, "tensor": [[2.39, 0, -0.03], [0, 2.42, 0], [-0.03, 0, 2.32]]}, {"site": "Se1", "mean": -2.4, "tensor": [[-2.39, 0, -0.01], [0, -2.41, 0], [-0.01, 0, -2.4]]}, {"site": "Se2", "mean": -2.41, "tensor": [[-2.42, 0, 0.01], [0, -2.4, 0], [0.01, 0, -2.42]]}], "infrared_active_frequencies_cm-1": [65, 66, 94, 100, 101, 103, 109, 126, 131, 133, 153, 155, 162, 178, 190], "permittivity_that_each_adds": [0.11, 0.12, 0.3, 0.19, 0.12, 0.11, 0.62, 1.31, 0.99, 1.25, 0.54, 0.63, 0.42, 0.1, 0.13], "other_optical_frequencies_cm-1": [92, 95, 133, 136, 137, 161], "highest_polar_longitudinal_frequency_cm-1": 219}, "ground_state": {"method": "r²SCAN+rVV10", "program": "dft", "energy_above_hull_meV_per_atom": 40, "magnetic_order": "none"}, "notes_on_the_results": {"notes": ["Of the 6.94 that the ions add to the mean permittivity, 1.31 comes from the vibration at 126 cm⁻¹ (kinetic energy 43% Sr, 32% Se and 19% Ca), 1.25 from that at 133 cm⁻¹ (70% Ca and 24% Se) and 0.99 from that at 131 cm⁻¹ (35% Sr, 34% Ca, 17% Se and 14% Ba). The lowest vibration that adds 0.1 or more is at 65 cm⁻¹ (49% Se, 24% Sr and 24% Ba), and adds 0.11. The polar vibrations' mean frequency, weighted by what each adds and taken over inverse squares, is 122 cm⁻¹.", "The lowest optical vibration's kinetic energy is 49% Se, 24% Sr and 24% Ba, and the highest one's 66% Ca and 27% Sr.", "The structure's symmetry forbids piezoelectricity."]}, "run_times": {"this_property": ["r²SCAN+rVV10 finite-difference Γ-point phonons with their ground state (8 atoms, 54 k-points): 92 s on 16 vCPUs (Intel Xeon).", "r²SCAN DFPT permittivity and Born charges with their ground state (8 atoms, 54 k-points, further k-points of its own for the field's response): 23 s on 16 vCPUs (AMD EPYC).", "Together these used 31 vCPU-minutes."]}}